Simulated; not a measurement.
{"formula": "Li3SbS3", "space_group": "Pna2_1", "property": "surface energy and band edges", "of": {"face": "(1 0 1)", "terminations": ["S, with LiSb (out of Li2Sb) at 0.48 Å and Li at 1.12 Å beneath it as cut", "Sb, with Li (out of Li2Sb) at 0.30 Å and S at 1.37 Å beneath it as cut"]}, "method": {"name": "r²SCAN on a slab", "program": "dft"}, "notes": ["The cut isn't flat, but goes round some atoms.", "The cut breaks 10.3 Li–S (2.44 to 2.78 Å) and 1.1 Sb–S (2.44 Å) bonds per nm², for the two new faces together.", "The slab's two sides differ, so its energy and stress are their means, and any pair of numbers is in the order of the terminations.", "The slab is bare and stoichiometric. A learned potential (PET-OMat) chose its cut.", "The values leave out spin–orbit coupling.", "The remaining notes are on the crystal's structure and ground state.", "The gap in r²SCAN is typically 20 to 30% too narrow, by our tests."], "caution": "Some of these results are doubtful; see the notes after them.", "structure": {"cell": {"a": 8.005, "b": 6.796, "c": 10.128}, "sites": [["Li", "4a", 0.06, 0.0436, 0], ["Li", "4a", 0.0888, 0.3458, 0.4585], ["Li", "4a", 0.2431, 0.3747, 0.1588], ["Sb", "4a", 0.2368, 0.3948, 0.7751], ["S", "4a", 0.0368, 0.1384, 0.2663], ["S", "4a", 0.1607, 0.696, 0.4583], ["S", "4a", 0.178, 0.7041, 0.0818]], "relaxed_in": "r²SCAN", "starting_structure": "a calculated one from the Materials Project", "slab": {"atoms": 84, "thickness_A": 18.8, "surface_cell": {"a": 6.8, "b": 12.91, "gamma": 90.0}}}, "values": {"mean_surface_energy_J_per_m2": null, "ionisation_energy_eV": null, "electron_affinity_eV": null}, "ground_state": {"method": "r²SCAN", "program": "dft", "energy_above_hull_meV_per_atom": 0, "magnetic_order": "none"}, "notes_on_the_results": {"notes": ["As cut, the slab has an electric field inside, from a polar cut or from charge that passes between its sides, and it wasn't relaxed. Another termination of this face needn't have one. Such a field tilts a slab's levels, and makes its energy depend on its thickness. So its figures are unreliable, and none is given as a value.", "The remaining notes are on the crystal's structure and ground state.", "Learned potentials relaxed some other structures of this formula and put them higher, and DFT didn't calculate them, so one may still be lower."], "on_the_method": {"known_error": "None applies, since it gives no value."}}, "run_times": {"this_property": ["The learned potential PET-OMat, first guess at the structure, which DFT may not use (28 atoms): 9 s on 4 vCPUs (AMD EPYC).", "The learned potential PET-OMat, screening and relaxations of candidate slabs, 5 runs (at most 128 atoms): from 2.2 min (1 face) to 10 min (13 faces) on 16 vCPUs, summing to 23 min.", "r²SCAN relaxation in a fixed cell, 2 runs (6 k-points, cell with vacuum): 29 s (56 atoms, 5 steps) and 34 s (84 atoms, 4 steps) on 16 vCPUs (AMD EPYC).", "r²SCAN single point, 25 runs: from 13 s (56 atoms, 4 k-points, cell with vacuum) to 8.0 min (168 atoms, 32 k-points, cell with vacuum) on 16 vCPUs (AMD EPYC), summing to 41 min.", "r²SCAN single point, 5 runs (28 atoms): from 14 s (18 k-points) to 29 s (30 k-points) on 4 vCPUs (AMD EPYC), summing to 97 s.", "r²SCAN single point with band energies (84 atoms, 6 k-points, bands at 14 k-points, cell with vacuum): 57 s on 16 vCPUs (AMD EPYC).", "r²SCAN single point with band energies, 2 runs (28 atoms, bands at 1 k-point): 17 s (18 k-points) and 18 s (24 k-points) on 4 vCPUs (AMD EPYC).", "HSE06 single point with band energies (28 atoms, 24 k-points, bands at 4 k-points): 31 s on 32 vCPUs (AMD EPYC).", "HSE06 single point (56 atoms, 4 k-points, cell with vacuum): 60 s on 16 vCPUs (AMD EPYC).", "Together these used 18 vCPU-hours.", "These runs were for 9 cuts of its faces together."]}}